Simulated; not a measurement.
{"formula": "CaIn(BO3)2", "space_group": "R-3", "property": "optical response and colour of a metal", "method": {"name": "r²SCAN", "program": "dft", "known_error": "In our tests on 21 metals, its reflectance near 633 nm missed the measured one by 4 percentage points in the median, but by 19 to 28 in copper, TiN and AuAl₂, and in an earlier test by 38 in VN."}, "notes": ["The spectrum is that of independent particles, without local fields or spin–orbit coupling. The free electrons' damping isn't calculated, but taken as 0.1 eV. The transitions between bands are smeared by 0.1 eV, and their lifetimes, which would smooth peaks and dips, are left out.", "A reflectance is a flat surface's at normal incidence, and the colour is that of its mirror reflection in daylight. They and ε are means over polarisations. The film is free-standing and has that mean ε, and the sunlight is AM1.5G. The sphere is far smaller than the wavelength, and a value for a range is a mean over photon energy. The dip is the lowest clear local minimum from 390 to 750 nm, and its place is only rough.", "These are the figures of the magnetic order that is given, and can change much with that order. The plasma energy and colour can be far off if the moments are false.", "The lowest plasmon is taken as the first energy at which ε₁ rises through zero with an ε₂ under 2, or under 5 if that zero is sharp.", "The remaining notes are on the crystal's structure and ground state.", "r²SCAN can give a metal moments that are too large, or that the real one lacks, and can choose the wrong order."], "caution": "The crystal's structure or ground state is in some doubt; see the notes after the results.", "values": {"unscreened_plasma_energy_of_free_electrons_eV": 1.52, "least_unscreened_plasma_energy_over_polarisations_eV": 0.36, "polarisation_of_plasmon_and_onset": "across c", "lowest_plasmon_eV": null, "interband_onset_eV": null, "reflectance_percent": {"450 nm": 5, "550 nm": 6, "633 nm": 7, "650 nm": 7}, "permittivity_at_633_nm": {"ε1": 2.1, "ε2": 1.2}, "dip_in_reflectance": {"wavelength_nm": 510, "reflectance_percent": 4}, "interband_ε2": {"0.5 eV": 0.96, "0.75 eV": 1.6, "1 eV": 2.1, "1.25 eV": 1.4, "1.5 eV": 1.4, "2 eV": 1.2, "3 eV": 0.25, "5 eV": 0.15}, "colour_CIELAB": {"L*": 29, "a*": 6, "b*": 7, "C*": 9}, "sunlight_absorbed_by_an_opaque_piece_percent": 89, "daylight_through_a_10_nm_film_percent": 90, "width_of_hyperbolic_range_eV": 0.11, "absorption_of_a_small_sphere_in_water_um2_per_um3": {"400 to 700 nm": 5.7, "700 to 1350 nm": 8.7}, "mean_interband_ε2_from_800_to_2500_nm": 1.5}, "structure": {"cell": {"a": 4.917, "c": 16.561}, "sites": [["Ca", "3a", 0, 0, 0], ["In", "3b", 0, 0, 0.5], ["B", "6c", 0, 0, 0.2427], ["O", "18f", 0.0165, 0.2859, 0.2443]], "relaxed_in": "r²SCAN", "starting_structure": "a calculated one from the Alexandria database"}, "ground_state": {"method": "r²SCAN", "program": "dft", "energy_above_hull_meV_per_atom": 107, "magnetic_order": "ferromagnetic", "kind_of_order_is_decided_in_this_method": false}, "notes_on_the_results": {"notes": ["The free electrons' plasma energy is 1.52 eV (1.8 across c and 0.4 along c). The plasmon is given for light polarised across c, where the crystal conducts best. That polarisation's ε₁ first rises through zero at 0.98 eV, but with an ε₂ of 2.9 that is too damped to count as a plasmon. With such a loss a zero counts only if its width is under a fifth of its energy, and this one's width is more than that energy. That polarisation has no plasmon up to 24 eV. By axis, the lowest plasmons are: none under 8 eV (a zero at 0.98 eV is too damped) across c and 0.53 eV along c.", "Up to 8 eV, the mean ε₂ of the transitions between bands has local peaks of 2.1 at 1.0 eV and 0.73 at 4.1 eV. For light polarised across c, the ε₂ of the transitions between bands is already over 1 at 0.3 eV, the lowest energy that is looked at, so no onset is given. But it falls under 1 higher up. Counting only energies below 5 eV, it stays there longest from 2.35 eV, and that stretch ends at 4.07 eV.", "At 633 nm, depending on the polarisation, it reflects 8% across c and 4% along c, a contrast of 4 points.", "Between 0.5 and 5 eV, a small sphere of it in water absorbs with its most prominent peak at 0.65 eV, where its cross-section for each volume is 17 μm² per μm³ and ε is −3.5 + 2.8i for the polarisation that absorbs most. The sphere's plasmon needs ε₁ near −3.5 and a small ε₂.", "From 0.56 eV to 0.67 eV the crystal is hyperbolic: ε₁ is negative for one polarisation and positive for another, and in both larger in size than ε₂. The loss matters least at 0.59 eV, where ε is −5.5 + 2.7i across c and 1.1 + 0.50i along c. Its lower end is set by the positive ε₁, and just beyond it ε is 0.39 + 0.50i along c. Its upper end is set by the negative ε₁, and just beyond it ε is −2.8 + 2.9i across c.", "The remaining notes are on the crystal's structure and ground state.", "The magnetic order is undecided, since a rougher run with opposed spins, which are slight within the atomic spheres, ended near or below parallel spins and wasn't followed up.", "The crystal's carriers and moments are those of holes in its anions' p bands. A functional without exact exchange spreads such holes too far, and so can a hybrid on the same symmetric structure. A real crystal would probably trap them, on single anions or in bonds between two, and not be a magnetic metal."]}, "run_times": {"this_property": ["r²SCAN single point with independent-particle optics (10 atoms, 800 k-points, 76 bands, k·p interpolation between the k-points, spin-polarised): 34 s on 16 vCPUs (AMD EPYC)."]}}